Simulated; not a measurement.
{"film": "amorphous Ga–Zn oxide (Ga:Zn = 1:1)", "atoms_in_a_cell": {"Ga": 36, "Zn": 36, "O": 90}, "method": "Plane-wave PAW calculations in our DFT code, on periodic amorphous cells of about 72 metal atoms, which a learned potential quenched and r²SCAN relaxed. The other methods are single points there, and the nuclei are at rest. DD-PBE0 has 1/ε∞ of exact exchange, and HISS is a double range-separated hybrid. DD-RSH-CAM has Thomas and Fermi's range here, counting the d shells, which isn't fitted to ε(q) as the published method's is. In the gaps that share is 0.306 and that range 1.29 Å⁻¹, while for ε∞ DD-PBE0's share is 1.11 over r²SCAN's ε∞ of the cell. The structures are from the one k-point (¼, ¼, ¼), and the levels and masses from a 2×2×2 mesh that includes Γ. Permittivities are by perturbation theory, with the field on a shifted 2×2×2 mesh. The middle of the smooth cutoff is at 540 eV, or 510 in the hybrids and 570 in TASK, and the ageing's trials were at 330.", "film's_making": "The film is modelled by 8 cubic, periodic and stoichiometric cells of 162 atoms, with no surface and no hydrogen of their own. A learned potential cooled each from a melt, at 10 K/ps from 1,900 to 700 K, at no pressure. r²SCAN relaxed the cells to zero pressure, though a cube keeps a shear stress of about 1 GPa, and aged them: it put a vacancy (neutral, and +2) or a proton at each O, or a hydride beside each metal atom, relaxed, undid that and relaxed again, and kept any form that was over 0.04 eV lower with no O–O or metal–metal bond. A wider search can still find lower ones. A sputtered or ALD film isn't made so, and its structure may differ.", "definitions": "The gap is from the highest filled level to the lowest empty one. The former is a localised tail state, so it isn't a Tauc gap. An edge's zero is the electrostatic potential within 0.5 Å of the O nuclei, less the free atom's, as a mean. It depends on the PAW datasets, so only changes between films in one method mean anything. Those aren't band offsets, since the zero moves with O's neighbours, as a core level does. The mass is the mean of three at the conduction band's minimum, with no carriers. The ions' part is harmonic and at fixed strain, and one soft mode can raise it greatly, so a film's is its cells' median. A metal atom is bonded to each O within 2.65 Å for In, 2.4 for Ga and 2.5 for Zn. The number of atoms that a state is spread over is the inverse of the sum of their shares' squares. Bragg strength is the mean of the three largest |⟨exp(ik·r)⟩|², and crystal-like atoms are counted by Steinhardt's q₆, each for the more ordered of the cations and the anions. A cell that passed 0.35 or 25% was dropped.", "known_errors": "In one cell of InGaZnO₄, Γ alone gave gaps within 0.05 eV (1.1%) of this mesh's in r²SCAN, TASK, HSE06, PBE0, DD-RSH-CAM and G₀W₀, and finer meshes raised r²SCAN's ε∞ by 0.4%. G₀W₀'s gap there, at Γ, was 21% wider from HSE06 than from r²SCAN. Before any ageing, eight cells of InGaZnO₄ that were three times as large had mean gaps at Γ 11 ± 4% narrower in r²SCAN and 7 ± 2% in HSE06 than eight of this size (with standard errors). So the gap isn't converged in size, probably since a larger cell holds a deeper tail state. In r²SCAN those cells were 1.3 ± 0.8% denser, and their mean bonds 0.1 to 0.2% longer. For ten cells drawn at random across the films, r²SCAN in VASP (at 600 eV, with its own PAW datasets) gave gaps at Γ 1.2 to 2.7% narrower than our DFT code's, and pressures of 0.8 to 1.1 GPa, which our DFT code's stiffnesses turn into 0.8 to 1.2% more volume. With harder datasets, at 750 eV and Γ alone, one of them had −0.6 GPa.", "lab_check": "Against measured films, r²SCAN's densities of InGaZnO₄, In₂O₃ and Ga₂O₃ were 2.3% off and the peaks of six bond lengths 0.9% (root mean squares), within our bars of 5 and 2%. Ten measured gaps, of eight compositions from In:Ga:Zn 1:0:1 to Ga₂O₃, were compared with the nearest of ours. On average HSE06's were 21% too narrow, which misses our bar of 15%, r²SCAN's 56%, TASK's 25% and those of G₀W₀ on r²SCAN 6%, while HISS's were 8% too wide, DD-PBE0's 9% and DD-RSH-CAM's 34%. A measured gap is an extrapolated onset, which leaves out the tail states that set these. HSE06's changes with composition were off by 18% of the measured changes (0.14 eV), within our bar of 50%. With no bar set, for InGaZnO₄ and Ga₂O₃ the root of DD-PBE0's ε∞ was 3 to 5% under the refractive index at 620 to 980 nm, and that ε∞ with the ions' part was 1 and 10% over the static permittivity. The masses and edges weren't checked.", "cell": 7, "structure_in_r²SCAN": {"cube's_side_Å": 12.6926, "positions_Å": ["Ga 2.728 3.627 10.230", "Ga 5.391 5.871 2.646", "Ga 10.094 1.293 10.415", "Ga 2.517 9.213 0.749", "Ga 12.532 7.884 2.932", "Ga 6.749 10.120 3.993", "Ga 3.921 8.425 8.486", "Ga 7.211 12.539 11.235", "Ga 6.649 1.502 6.902", "Ga 4.404 2.780 4.979", "Ga 1.186 1.850 0.784", "Ga 10.162 11.685 2.081", "Ga 5.776 3.000 2.085", "Ga 3.326 12.377 1.946", "Ga 9.313 6.511 7.121", "Ga 12.202 11.294 7.740", "Ga 9.375 9.688 7.736", "Ga 2.787 7.930 3.896", "Ga 4.897 0.923 9.095", "Ga 2.845 11.083 8.338", "Ga 10.441 6.085 12.656", "Ga 4.661 4.102 7.854", "Ga 0.586 10.685 2.174", "Ga 5.130 8.783 1.555", "Ga 8.946 11.878 5.226", "Ga 9.531 9.024 12.639", "Ga 7.497 4.075 8.651", "Ga 1.133 5.431 4.312", "Ga 8.191 1.323 1.393", "Ga 12.152 12.401 12.377", "Ga 7.359 6.768 0.364", "Ga 9.972 4.458 9.879", "Ga 0.502 8.440 8.212", "Ga 12.119 1.667 6.166", "Ga 1.239 10.208 10.533", "Ga 3.858 10.993 5.074", "Zn 12.640 8.003 11.808", "Zn 11.110 1.833 3.006", "Zn 11.044 10.161 10.248", "Zn 7.445 6.924 4.538", "Zn 5.677 6.402 10.334", "Zn 1.889 3.572 6.831", "Zn 10.677 2.749 0.127", "Zn 2.810 4.045 2.099", "Zn 12.086 12.044 4.584", "Zn 6.061 10.733 7.357", "Zn 2.356 0.797 6.905", "Zn 9.579 1.910 7.408", "Zn 6.463 7.110 7.837", "Zn 0.656 4.511 12.165", "Zn 10.428 6.500 4.007", "Zn 1.161 9.664 5.425", "Zn 12.338 2.709 9.083", "Zn 4.362 6.231 5.662", "Zn 1.595 2.004 3.848", "Zn 0.247 5.557 9.632", "Zn 12.133 4.231 2.252", "Zn 8.222 12.200 8.377", "Zn 7.310 9.434 10.359", "Zn 12.100 5.454 7.045", "Zn 6.015 0.290 3.816", "Zn 9.124 7.442 9.908", "Zn 2.280 0.382 10.577", "Zn 9.693 9.373 4.310", "Zn 7.272 10.730 0.766", "Zn 4.651 4.780 12.542", "Zn 4.477 11.050 11.798", "Zn 9.959 4.142 4.983", "Zn 2.655 6.918 10.982", "Zn 4.633 1.532 12.155", "Zn 8.697 4.478 2.328", "Zn 7.419 3.756 12.046", "O 3.241 0.282 8.603", "O 7.146 7.633 9.626", "O 7.870 2.832 7.348", "O 7.621 12.677 0.308", "O 8.530 0.362 6.580", "O 8.699 2.959 0.664", "O 12.393 10.857 11.472", "O 5.694 0.690 10.711", "O 0.670 4.636 5.867", "O 7.777 8.465 12.577", "O 10.876 1.402 8.756", "O 10.595 5.911 5.952", "O 0.748 2.017 7.410", "O 6.466 5.572 11.932", "O 7.902 8.742 3.974", "O 0.688 10.873 3.958", "O 3.569 5.063 11.017", "O 0.986 0.696 12.048", "O 7.577 11.802 4.003", "O 4.288 12.600 0.415", "O 0.942 11.480 8.906", "O 4.537 10.183 8.360", "O 10.985 7.870 0.128", "O 12.156 2.271 1.351", "O 4.281 9.376 0.060", "O 4.588 4.299 6.029", "O 10.557 10.922 8.535", "O 3.093 9.332 5.021", "O 9.264 10.439 1.107", "O 11.945 11.760 1.477", "O 6.767 1.553 2.535", "O 10.319 11.390 3.939", "O 0.969 7.953 4.365", "O 10.653 2.733 6.063", "O 10.411 3.648 3.122", "O 10.063 6.041 10.854", "O 11.625 4.771 0.402", "O 5.536 6.721 4.228", "O 6.684 4.549 2.393", "O 1.988 3.448 0.392", "O 8.885 5.887 0.912", "O 9.275 10.225 6.006", "O 8.781 5.538 4.042", "O 12.619 9.636 6.905", "O 5.743 1.557 5.314", "O 10.812 8.246 3.356", "O 10.631 0.620 12.034", "O 3.406 8.339 2.224", "O 2.214 10.971 1.387", "O 2.215 9.152 8.512", "O 11.834 12.515 6.433", "O 5.356 2.416 8.110", "O 9.679 0.734 2.283", "O 5.599 3.031 0.209", "O 4.176 12.141 3.603", "O 2.714 2.161 5.499", "O 2.697 11.613 6.413", "O 4.178 7.582 10.089", "O 6.537 10.803 11.467", "O 5.969 5.124 8.667", "O 8.543 0.327 10.069", "O 0.618 8.888 1.613", "O 3.429 1.986 10.640", "O 4.640 7.295 7.240", "O 9.435 9.308 10.790", "O 1.247 3.876 3.211", "O 0.550 6.659 8.070", "O 4.263 3.009 3.155", "O 12.483 1.330 4.334", "O 7.713 6.978 6.455", "O 7.729 10.289 8.424", "O 2.861 6.128 4.330", "O 8.926 5.269 8.443", "O 8.175 3.585 10.274", "O 2.083 1.055 2.205", "O 0.888 3.662 10.313", "O 11.526 4.511 8.724", "O 9.884 7.976 8.133", "O 0.833 6.293 11.323", "O 10.677 3.031 10.889", "O 2.860 11.188 10.608", "O 2.933 4.032 8.392", "O 6.088 7.240 1.593", "O 5.635 10.539 5.453", "O 6.077 10.189 2.238", "O 6.212 12.689 7.949", "O 4.018 5.380 1.552", "O 12.354 6.012 3.199", "O 1.764 8.780 11.802", "O 12.572 8.895 9.905"], "greatest_shear_stress_from_being_held_cubic_GPa": 0.8}, "network_in_r²SCAN": {"percent_of_atoms_by_their_number_of_bonds": {"Ga": {"4": 83, "5": 14, "6": 3}, "Zn": {"4": 83, "5": 17}, "O": {"3": 66, "4": 34}}, "bonds'_quartiles_Å": {"Ga–O": [1.83, 1.855, 1.884], "Zn–O": [1.939, 1.986, 2.043]}, "percent_of_linked_polyhedra_that_share": {"a corner": 88, "an edge": 12, "a face": 0}, "radius_of_a_cell's_widest_void_to_the_nuclei_Å": 2.7, "Bragg_strength": 0.2, "percent_of_crystal-like_atoms": 0, "mean_Bader_charges_e": {"Ga": 1.95, "Zn": 1.32, "O": -1.31}}, "edge_states_in_HSE06": {"highest_filled": {"atoms_that_it_is_spread_over": 10, "percent_on": {"Ga": 2, "Zn": 20, "O": 78}}, "lowest_empty": {"atoms_that_it_is_spread_over": 154, "percent_on": {"Ga": 23, "Zn": 27, "O": 50}}}, "warnings_on_these_values": ["permittivities: soft_polar_mode"], "values": {"gap, in eV": {"r²SCAN": 1.85, "TASK": 2.95, "HSE06": 3.09, "HISS": 3.98, "DD-PBE0": 4.35, "DD-RSH-CAM": 5.19, "G₀W₀ on r²SCAN": 3.81}, "valence edge against a reference at the O atoms, in eV": {"r²SCAN": -10.07, "TASK": -10.52, "HSE06": -10.95, "HISS": -11.93, "DD-PBE0": -11.78, "DD-RSH-CAM": -12.62}, "conduction edge against a reference at the O atoms, in eV": {"r²SCAN": -8.22, "TASK": -7.58, "HSE06": -7.87, "HISS": -7.95, "DD-PBE0": -7.43, "DD-RSH-CAM": -7.44}, "electron's effective mass, in m₀": {"r²SCAN": 0.275, "TASK": 0.33, "HSE06": 0.299}, "optical permittivity ε∞": {"r²SCAN": 3.63, "DD-PBE0": 3.23}, "ions' part of the static permittivity": {"r²SCAN": 6.9}, "density, in g/cm³": {"r²SCAN": 5.12}, "mean Ga–O bond, in Å": {"r²SCAN": 1.875}, "mean Zn–O bond, in Å": {"r²SCAN": 2.01}, "mean number of bonds of Ga": {"r²SCAN": 4.19}, "mean number of bonds of Zn": {"r²SCAN": 4.17}, "mean number of bonds of O": {"r²SCAN": 3.34}}, "ageing_in_r²SCAN": {"trials": 359, "of_which_lowered_the_cell": 2, "lower_forms_taken": 2, "each_cell's_fall_in_energy_eV": [0.26], "like_trials_afterwards_at_random_sites": 24, "falls_of_over_0.04_eV_in_those": []}, "note_on_the_runs": "A run of the ageing, or of its test, holds dozens to hundreds of relaxations, of which only the longest gives the steps and atoms below. A figure in a warning there is one run's.", "run_times": ["anneals by molecular dynamics, and relaxations with a learned potential, and not DFT, 7 runs (162 atoms): 119 to 1,100 s each on one shared H100.", "r²SCAN relaxation of the atoms and the volume, in our DFT code (162 atoms): 37 s on 16 vCPUs (AMD EPYC).", "r²SCAN relaxations that age the cell, in our DFT code (161 atoms): 988 s on one H200.", "r²SCAN relaxation of the atoms and the volume, in our DFT code (162 atoms): 11 s on one H200.", "permittivities by perturbation theory, in r²SCAN and then DD-PBE0, in our DFT code (162 atoms): 151 s on one H200.", "single points in r²SCAN, TASK, HSE06, HISS, DD-PBE0, DD-RSH-CAM, with the search for lower states, in our DFT code (162 atoms): 185 s on one H200.", "G₀W₀ on r²SCAN, in our DFT code (162 atoms): 39 s on one H200.", "effective masses by perturbation theory, in r²SCAN, TASK and HSE06, in our DFT code (162 atoms): 23 s on one H200.", "r²SCAN relaxations that test the cell's ageing, in our DFT code (161 atoms): 90 s on one H200."]}